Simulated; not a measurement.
{"formula": "FePt4Au", "space_group": "P4/mmm", "property": "Mössbauer parameters", "of": {"nucleus": "197Au"}, "method": {"name": "r²SCAN", "program": "dft", "known_error": "Those of linear gold(I) were 11 to 38% too small, and those of square-planar gold(III) up to 1.9 mm/s off, most of all where the measured one is near zero. These runs use the DFT code's usual PAW data, as the ground state did."}, "notes": ["The hyperfine field rests on the calculated magnetic order, leaves out its orbital and dipolar parts, which can be as large, and isn't given as a value. It has hardly been tested at this nucleus, and may be several times off.", "Spin–orbit coupling is left out, which can move the gradients at and beside Pt and Au. In our tests it moved some heavy elements' by next to nothing, and Bi's in Bi₂Se₃ by over half.", "The gradients are those of the magnetic state, whose order, uneven filling of the orbitals or slight distortion can give a site a gradient or an asymmetry that the structure's symmetry forbids.", "The remaining notes are on the crystal's structure and ground state.", "r²SCAN puts the magnetic metals Cr, Fe and Co too low in energy beside many of their compounds, so one that has been made can seem unstable, most of all where that element is among its competing phases.", "r²SCAN can give a metal moments that are too large, or that the real one lacks, and can choose the wrong order."], "caution": "The crystal's structure or ground state is in some doubt; see the notes after the results.", "structure": {"cell": {"a": 2.764, "c": 11.933}, "sites": [["Fe", "1a", 0, 0, 0], ["Pt", "2g", 0, 0, 0.3221], ["Pt", "2h", 0.5, 0.5, 0.1504], ["Au", "1d", 0.5, 0.5, 0.5]], "relaxed_in": "r²SCAN", "starting_structure": "a calculated one from the Alexandria database"}, "values": {"sites": {"Au": {"isomer_shift_mm_per_s": null, "quadrupole_splitting_mm_per_s": -0.18, "Vzz_1e21_V_per_m2": -1.7, "asymmetry": 0, "Vzz_axis": "along c", "contact_hyperfine_field_T": null}}}, "ground_state": {"method": "r²SCAN", "program": "dft", "energy_above_hull_meV_per_atom": 85, "magnetic_order": "ferromagnetic", "kind_of_order_is_decided_in_this_method": false}, "notes_on_the_results": {"notes": ["The parameters are for atoms at rest. Velocities are for the γ ray of 77.3 keV. The splitting has the sign of eQVzz, for the ground level's tabulated quadrupole moment Q of +547 mb (Stone, IAEA, INDC(NDS)-0833, 2021).", "At Au the isomer shift comes out as −0.65 mm/s.", "At Au the calculation gives a contact hyperfine field of −6.7 T, counted as positive along the crystal's net spin moment.", "By Löwdin's projections in the DFT code, Au's d orbitals hold 9.70 electrons, and dxy + dx²−y² − (dxz + dyz)/2 − dz² is +0.01, with z along the axis of Vzz. These counts move charge from anions to cations, so they compare only between sites with like neighbours, and to about 0.03 electron. A positive imbalance makes Vzz more positive, but uneven p orbitals, which aren't counted, often outweigh it.", "The isomer shift is against a source in Pt, from the density at the nucleus by a straight line that is fitted to the measured shifts of 12 sites. It misses those by nearly a fifth of their range, so the shift isn't given as a value.", "The remaining notes are on the crystal's structure and ground state.", "The magnetic order is undecided, since the lowest states are too close to rank with confidence."]}, "run_times": {"this_property": ["r²SCAN single point with electric field gradients (6 atoms, 4,410 k-points, spin-polarised): 76 s on 16 vCPUs (Intel Xeon).", "r²SCAN single point with electric field gradients on a coarser k-mesh as a check (6 atoms, 2,048 k-points, spin-polarised): 2.1 min on 4 vCPUs (Intel Xeon).", "r²SCAN single point (6 atoms, 1,296 k-points, spin-polarised): 93 s on 4 vCPUs (Intel Xeon).", "Together these used 35 vCPU-minutes."]}}